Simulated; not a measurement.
{"formula": "VIrSi", "space_group": "P-6m2", "property": "plasma frequency and Fermi velocity", "method": {"name": "r²SCAN", "program": "The DFT code and BoltzTraP2 26.3.1", "known_error": "In our tests on 28 metals, its plasma frequencies missed the measured ones by 13% in the median and were mostly too high, most of all in the magnets Fe and FeSn, at 1.7 and 2.6 times the measured."}, "notes": ["BoltzTraP2 interpolated the bands from 3264 irreducible k-points. The sums over the Fermi surface are at 300 K, without spin–orbit coupling. The plasma frequency is Drude's, unscreened. All electrons are taken to have one mean free path λ, which isn't calculated. Correlations that make electrons heavier are left out.", "These are the figures of the magnetic order that is given, and can change much with that order."], "caution": "The crystal's structure or ground state is in some doubt; see the notes after the results.", "values": {"plasma_frequency_eV": 4.2, "rms_fermi_velocity_1e5_m_per_s": 3.79, "resistivity_times_mean_free_path_1e-16_ohm_m2": 11.9, "lowest_plasma_frequency_eV": 3.22, "highest_plasma_frequency_eV": 4.61, "resistivity_times_mean_free_path_along_best_axis_1e-16_ohm_m2": 10.4, "resistivity_times_mean_free_path_along_worst_axis_1e-16_ohm_m2": 16.9}, "structure": {"cell": {"a": 4.126, "c": 2.773}, "sites": [["V", "1a", 0, 0, 0], ["Ir", "1d", "1/3", "2/3", 0.5], ["Si", "1f", "2/3", "1/3", 0.5]], "relaxed_in": "r²SCAN", "starting_structure": "a calculated one from the Alexandria database"}, "ground_state": {"method": "r²SCAN", "program": "dft", "energy_above_hull_meV_per_atom": 136, "magnetic_order": "antiferromagnetic"}, "notes_on_the_results": {"notes": ["The plasma frequency is 4.61 eV in the ab plane and 3.22 along c, with a root mean square of 4.20. On their own k-mesh, these sums have 0.64 states per eV and atom at the Fermi level.", "The resistivity times λ is 10.4 × 10⁻¹⁶ Ω m² in the ab plane and 16.9 along c, with a harmonic mean of 11.9.", "The remaining notes are on the crystal's structure and ground state.", "The crystal lies 136 meV per atom above another structure of this formula, one built by analogy with a form of MnIrSi, in space group Pnma.", "Only some starts reach its moments, and DFT often gives such a metal moments that the real one lacks, so this one's may not be real."]}, "run_times": {"this_property": ["r²SCAN single point with band energies (6 atoms, 1,296 k-points, bands at 80 k-points, spin-polarised): 21 s on 4 vCPUs (AMD EPYC).", "r²SCAN single point with band energies, 12 runs (6 atoms, 1,296 k-points, spin-polarised): from 8 s (bands at 210 k-points) to 26 s (bands at 816 k-points) on 16 vCPUs (AMD EPYC), summing to 3.7 min.", "BoltzTraP2, band interpolation and Boltzmann transport, 4 runs (6 atoms): from 13 s (14 bands, 80 irreducible k-points) to 33 s (16 bands, 1,300 irreducible k-points) on 4 vCPUs (Intel Xeon), summing to 74 s.", "BoltzTraP2, band interpolation and Boltzmann transport (6 atoms, 16 bands, 3,264 irreducible k-points): 90 s on 32 vCPUs (AMD EPYC).", "Together these used 1.9 vCPU-hours."]}}